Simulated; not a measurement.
{"formula": "CaLa3Mg4", "space_group": "Pmmm", "property": "orbital make-up of the electronic states", "method": {"name": "r²SCAN, with Löwdin's projections of the states", "program": "our DFT code", "known_error": "In our tests on 61 crystals, our DFT code and VASP agreed within 0.05 eV on a centre and 1 point on a share nine times in ten, but another choice of orbitals often changes a share by 10 to 60% of itself, and typically moves a centre by 0.1 eV, or by 0.3 for an early metal's d and 0.7 for a metal's p."}, "notes": ["Our DFT code projects the states on free atoms' orbitals, made orthogonal by Löwdin's method, and our own script averages over energy, so counts and shares are approximate.", "A shell's centre is the mean energy of the middle 80% of its filled states, over all its element's atoms, and its marks are the means around their 10% and 90% points. Its count includes its share of the bonds, so a formally empty shell has one too.", "Energies are from the Fermi level, and states are counted down to −12 eV, or −17 for La 5d. A shell may have gaps between its marks, so its centre is a mean and needn't be a level. Weight in a distant band can pull a mark far out, and the centre too.", "Densities of states are of both spins, and are converged to about 5%, except beside narrow peaks and in dips. Those at the Fermi level are averaged over about 0.1 eV, so beside a steep edge they take in its tail.", "The rest of the states lies in shells that aren't named, such as most elements' outer s, or in no orbital, as between the atoms. Most metals' empty p shells aren't projected on, so their neighbours' counts and shares take in part of that weight.", "The empty d shell of Ca is projected on for the shares, and not for the counts.", "The d shells of Ca and La are wide enough to take in part of the neighbours' states, so their weight in the filled states and at the Fermi level can be too high.", "The f shell of La is empty in the free atom, so its count is mixed in from other states, and its weight in the filled states and at the Fermi level depends much on the projection."], "values": {"filled_shells": {"La 5d": {"electrons_per_atom": 2.8, "centre_eV": -1.09, "lower_mark_eV": -2.7, "upper_mark_eV": -0.2}, "La 4f": {"electrons_per_atom": 0.1, "centre_eV": -0.61, "lower_mark_eV": -1.7, "upper_mark_eV": -0.1}}, "states_at_the_fermi_level_per_eV_per_atom": 0.86, "mean_states_per_eV_per_atom_in_ranges_from_the_fermi_level": {"−1.5 to 0 eV": 0.85, "−0.3 to 0 eV": 0.84, "0 to 0.3 eV": 1.0, "0 to 1.5 eV": 1.0}, "shares_at_the_fermi_level_percent": {"La 5d": 64, "Ca 3d": 8, "La 4f": 5, "the rest": 23}, "states_at_the_fermi_level_per_eV_per_atom_of_its_element": {"Ca 3d": 0.58, "La 5d": 1.47, "La 4f": 0.11}}, "structure": {"cell": {"a": 3.994, "b": 5.634, "c": 11.231}, "sites": [["Ca", "1a", 0, 0, 0], ["La", "1c", 0, 0, 0.5], ["La", "2r", 0, 0.5, 0.2534], ["Mg", "1f", 0.5, 0.5, 0], ["Mg", "1h", 0.5, 0.5, 0.5], ["Mg", "2s", 0.5, 0, 0.2485]], "relaxed_in": "r²SCAN", "starting_structure": "a calculated one from the Alexandria database"}, "ground_state": {"method": "r²SCAN", "program": "our DFT code", "energy_above_hull_meV_per_atom": 12, "magnetic_order": "none"}, "notes_on_the_results": {"notes": ["Within 1.5 eV of the Fermi level the density of states, per eV and atom and averaged over about 0.1 eV, is highest (1.87) at the upper end of that range. Within 1.5 eV of the Fermi level it is lowest (0.31) at the lower end of that range."]}, "run_times": {"this_property": ["Our DFT code, r²SCAN single point with density of states, 2 runs (8 atoms, 252 k-points, 1,224-point k-mesh for the density of states): 26 to 27 s each on 16 vCPUs (AMD EPYC).", "Of these, the runs added for the analysis of the shells (methods run: r²SCAN) used 7.2 vCPU-minutes.", "Of these, the runs added for the analysis of the Fermi level (methods run: r²SCAN) used 6.9 vCPU-minutes.", "A calculation may also rest on runs that weren't added for it."]}}